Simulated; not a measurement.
{"formula": "Ba6TeS4", "space_group": "Cmcm", "property": "magnetic moments under pressure", "method": {"name": "r²SCAN+rVV10, from cells of slightly less and more volume with the shape and atoms relaxed, at 0 K", "program": "dft", "known_error": "In our tests of r²SCAN on three strongly magnetic metals, the net moment's fall with pressure was within 12% of the measured one in two of them, but three times too small in YFe₂, and in 29 crystals whose d ln m/d ln V was 1 or more, another meta-GGA found no magnetic order in half, and typically differed by a factor of two in the rest."}, "notes": ["The values leave out spin–orbit coupling.", "The remaining notes are on the crystal's structure and ground state.", "r²SCAN+rVV10 can give a metal moments that are too large, or that the real one lacks, and can choose the wrong order."], "caution": "The crystal's structure or ground state is in some doubt; see the notes after the results.", "structure": {"cell": {"a": 4.584, "b": 14.912, "c": 23.116}, "sites": [["Ba", "4a", 0, 0, 0], ["Ba", "4c", 0, 0.1648, 0.25], ["Ba", "8f", 0, 0.2733, 0.5808], ["Ba", "8f", 0, 0.4606, 0.1589], ["Te", "4c", 0, 0.8418, 0.25], ["S", "8f", 0, 0.0929, 0.1236], ["S", "8f", 0, 0.3623, 0.0416]], "relaxed_in": "r²SCAN+rVV10", "starting_structure": "a calculated one from the Alexandria database"}, "values": {"log_moment_slope_with_log_volume": 0.3, "hydrostatic_bulk_modulus_GPa": 36.5}, "ground_state": {"method": "r²SCAN+rVV10", "program": "dft", "energy_above_hull_meV_per_atom": 39, "magnetic_order": "ferromagnetic", "kind_of_order_is_decided_in_this_method": false}, "notes_on_the_results": {"notes": ["With 2% less and more volume (steps of 0.02 in ln V), and the shape and atoms relaxed, in the same magnetic order, the pressure changes by +0.76 and −0.70 GPa, which is a bulk modulus of 36.5 GPa. Each 1% of volume changes a by 0.27%, b by 0.35% and c by 0.38%.", "The integral of the spin density's size, which is 0.09 μB per atom, changes by −0.66% when squeezed and by +0.52% when stretched, so d ln m/d ln V is 0.30. The net moment changes by −0.009 and +0.008 μB per formula unit.", "The remaining notes are on the crystal's structure and ground state.", "The magnetic order is undecided, since a rougher run with opposed spins, which are slight within the atomic spheres, ended near or below parallel spins and wasn't followed up."]}, "run_times": {"this_property": ["r²SCAN+rVV10 relaxation in a fixed cell, 6 runs (22 atoms, 225 k-points, spin-polarised): from 54 s (1 step) to 2.7 min (4 steps) on 16 vCPUs (AMD EPYC), summing to 12 min."]}}